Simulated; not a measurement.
{"formula": "AlSb", "space_group": "F-43m", "property": "a dopant's or impurity's charge states, levels and formation energy", "of": {"defect": "Pb on Al's site"}, "series": ["Guests on Al's site in AlSb (F-43m)", "Pb on Al's site in different crystals"], "results": {"r²SCAN+rVV10": {"method": {"name": "r²SCAN+rVV10 supercell at one k-point, searched from several starting structures in PBEsol, corrected for its size, and set against HSE06's band edges, with the energies of the states that are stable or nearly so from a larger supercell of 128 atoms at four k-points", "program": "VASP 6.6.1 for the supercells and the alignment of the band edges, and our DFT code for the host's permittivities, gap in HSE06 and competing phases, with our own scripts for the search, the relaxations and the size correction", "known_error": "As it's run here, 16 levels of single donors were 0.12 eV from measured ones on average, or 39% of their mean depth. It gave no value for 4 more, which may be the harder ones. The tests of the method as it's run here weren't blind: the calculation, and our rules for which values count, were refined after results on those cases had been seen, though nothing was fitted to them. With earlier builds and no larger supercell, a blind test missed our pass mark on 20 donors, whose depths were 0.15 eV from measured ones on average (75% of the mean depth). Formation energies were checked only for 8 interstitial 3d metals in Si, and were 0.43 eV (16%) from measured ones on average, and mostly too low.", "formation_energies": "They are VASP's, all raised by 0.03 eV, which is our DFT code's difference from it on single points at a charge of +1, each with its own elements. That is because VASP's PAW files here are lighter."}, "values": {"host_band_gap_in_HSE06_eV": 1.76, "stable_charges": [1, 0, -1], "transition_levels": [{"charges": "+1/0", "above_valence_band_eV": 1.07, "below_conduction_band_eV": 0.69}, {"charges": "0/-1", "above_valence_band_eV": 1.62, "below_conduction_band_eV": 0.13}], "formation_energy_with_fermi_level_at_valence_band_top_eV": {"+1": 0.04, "0": 1.11, "-1": 2.73}, "formation_energy_with_fermi_level_in_mid_gap_eV": 0.92, "growth_for_these_energies": {"favours_the_defect": "most", "chemical_potentials_from_elements_at_0_K_eV": {"Pb": -0.07, "Al": -0.48}, "in_equilibrium_with": ["elemental Sb", "solid Pb₃Sb₂ from Alexandria"]}, "unpaired_electrons": {"+1": 0, "0": 1, "-1": 0}, "capture_of_a_carrier": {"check_of_the_relaxation_energy": {"method": "r²SCAN+rVV10 in VASP, on its own structures, corrected for each cell's size", "in_the_first_supercell_at_one_k_point_eV": 0.1, "in_128_atoms_with_four_k_points_eV": 0.11}, "charge_before": 0, "captures": "hole", "zero_phonon_line_eV": 1.07, "relaxation_energy_eV": 0.1, "mean_phonon_energy_meV": 30, "huang_rhys_factor": 3.5, "classical_barrier_to_nonradiative_capture_eV": 2.24, "emission_peak_if_radiative_eV": 0.96, "emission_width_at_300_K_eV": 0.18}}, "bader_charges": {"method": "Bader's partition of r²SCAN+rVV10's density in our DFT code, on VASP's structures and spins, in units of e. They are usually much smaller than formal charges.", "by_the_cell's_charge": {"+1": {"guest": 0.26, "atom_that_it_replaces": 1.84, "nearest_neighbours": [{"element": "Sb", "count": 4, "mean_charge": -1.35, "in_the_perfect_crystal": -1.84}]}, "0": {"guest": 0.29, "atom_that_it_replaces": 1.84, "nearest_neighbours": [{"element": "Sb", "count": 4, "mean_charge": -1.49, "in_the_perfect_crystal": -1.84}]}, "−1": {"guest": 0.32, "atom_that_it_replaces": 1.84, "nearest_neighbours": [{"element": "Al", "count": 3, "mean_charge": 1.79, "in_the_perfect_crystal": 1.84}, {"element": "Sb", "count": 3, "mean_charge": -1.55, "in_the_perfect_crystal": -1.84}]}}}, "second_code": {"method": "Our DFT code repeated the stable states in r²SCAN+rVV10 as single points on VASP's structures and spins, with its own PAW files and its own energies of the elements. It then searched each for a lower electronic state, with the spin free and the atoms held. The structures, the band edges, any change in a larger supercell and any hydrogen-like estimate are taken from the first calculation, so those aren't checked.", "levels_above_valence_band": {"(+1/0)": {"VASP_eV": 1.07, "dft_eV": 1.07, "difference_as_percent_of_the_gap": 0.4}, "(0/−1)": {"VASP_eV": 1.62, "dft_eV": 1.65, "difference_as_percent_of_the_gap": 1.1}}, "formation_energy_from_the_elements_in_mid_gap": {"VASP_eV": 1.29, "dft_eV": 1.32, "difference_as_percent": 2.6}, "search_by_charge": {"+1": "It found no state more than 0.05 eV lower.", "0": "It found no state more than 0.05 eV lower.", "−1": "It found no state more than 0.05 eV lower."}}, "g0w0": {"method": "Our DFT code ran G₀W₀ from r²SCAN, without spin–orbit coupling, on the host's own cell, with a k-mesh of 4×4×4, and on the defect's closed shells, with the supercell's 54 sites and one k-point. A closed shell's quasiparticle gives the level with the atoms held, and our own code corrects that for the cell's size, taking its charge as a point. VASP's energy of the relaxation that follows is added where an electron leaves, and subtracted where one arrives. A level that takes several electrons at once is the mean of its steps. These levels weren't converged in the cell's size or checked against measurements, and a d or f level can depend strongly on the functional from which G₀W₀ starts.", "host's_gap_eV": 1.95, "levels": {"(+1/0)": {"r²SCAN+rVV10's_level_as_percent_of_HSE06's_gap": 61, "G₀W₀'s_level_above_its_valence_band_eV": 1.14, "as_percent_of_its_gap": 59, "steps": [{"from_charge": 1, "to_charge": 0, "G₀W₀'s_level_with_the_atoms_held_eV": 1.31, "r²SCAN+rVV10's_relaxation_energy_eV": 0.11, "change_in_a_larger_supercell_eV": -0.06}]}, "(0/−1)": {"r²SCAN+rVV10's_level_as_percent_of_HSE06's_gap": 93, "G₀W₀'s_level_above_its_valence_band_eV": 1.64, "as_percent_of_its_gap": 84, "steps": [{"from_charge": -1, "to_charge": 0, "G₀W₀'s_level_with_the_atoms_held_eV": 0.61, "r²SCAN+rVV10's_relaxation_energy_eV": 0.88, "change_in_a_larger_supercell_eV": 0.15}]}}}}, "HSE06": {"method": {"name": "HSE06 supercell at one k-point, with the atoms relaxed from where r²SCAN+rVV10 left them after a search in PBEsol, and corrected for its size, with r²SCAN+rVV10's changes of energy in a larger supercell of 128 atoms at four k-points", "program": "Our DFT code, after the semilocal runs in VASP 6.6.1, with our own scripts for the search, the relaxations and the size correction", "known_error": "As it's run here, 19 levels of single donors were 0.10 eV from measured ones on average, or 32% of their mean depth. It gave no value for 1 more, which may be the harder ones. The tests of the method as it's run here weren't blind: the calculation, and our rules for which values count, were refined after results on those cases had been seen, though nothing was fitted to them. With an earlier build of VASP, no larger supercell and the atoms held, a blind test missed our pass mark on 20 donors, whose depths were 0.13 eV from measured ones on average (59% of the mean depth)."}, "values": {"host_band_gap_eV": 1.76, "stable_charges": [1, 0, -1], "transition_levels": [{"charges": "+1/0", "above_valence_band_eV": 1.07, "below_conduction_band_eV": 0.69}, {"charges": "0/-1", "above_valence_band_eV": 1.57, "below_conduction_band_eV": 0.19}], "capture_of_a_carrier": {"check_of_the_relaxation_energy": {"method": "r²SCAN+rVV10 in VASP, on its own structures, corrected for each cell's size", "in_the_first_supercell_at_one_k_point_eV": 0.1, "in_128_atoms_with_four_k_points_eV": 0.11}, "charge_before": 0, "captures": "hole", "zero_phonon_line_eV": 1.07, "relaxation_energy_eV": 0.11, "mean_phonon_energy_meV": 29, "huang_rhys_factor": 3.8, "classical_barrier_to_nonradiative_capture_eV": 2.0, "emission_peak_if_radiative_eV": 0.95, "emission_width_at_300_K_eV": 0.19}}}, "DD-RSH-CAM": {"method": {"name": "DD-RSH-CAM supercell at one k-point, with the atoms relaxed from where r²SCAN+rVV10 left them after a search in PBEsol, and corrected for its size, with r²SCAN+rVV10's changes of energy in a larger supercell of 128 atoms at four k-points", "program": "Our DFT code, after the semilocal runs in VASP 6.6.1, with our own scripts for the search, the relaxations and the size correction", "known_error": "As it's run here, 20 levels of single donors were 0.15 eV from measured ones on average, or 50% of their mean depth, and mostly too deep. The tests of the method as it's run here weren't blind: the calculation, and our rules for which values count, were refined after results on those cases had been seen, though nothing was fitted to them. With an earlier build of VASP, no larger supercell and the atoms held, a blind test missed our pass mark on 17 donors, whose depths were 0.19 eV from measured ones on average (79% of the mean depth)."}, "values": {"host_band_gap_eV": 1.79, "stable_charges": [1, 0, -1], "transition_levels": [{"charges": "+1/0", "above_valence_band_eV": 1.12, "below_conduction_band_eV": 0.67}, {"charges": "0/-1", "above_valence_band_eV": 1.56, "below_conduction_band_eV": 0.23}]}}}, "formation_energy_from_the_elements_in_mid_gap": {"about": "The guest comes from its element at 0 K, and any atom that it replaces returns to its own, so no compound limits their chemical potentials. The Fermi level is in the middle of HSE06's gap, and each method has its own lowest charge there. The elements have r²SCAN's structures and magnetic orders in each method, but for weak moments and moves worth under 0.05 eV, and any change that r²SCAN found in a larger supercell is added in each. Unless it's noted otherwise, the r²SCAN and rev-vdW-DF2 values are VASP's, shifted by our DFT code's difference from it on single points in r²SCAN. The HSE06 value comes from the same code and supercells as its levels, with no dispersion forces. The rev-vdW-DF2 value comes from single points in VASP on r²SCAN's structures and spins, at each charge within 0.5 eV of the lowest in r²SCAN. HSE06's and rev-vdW-DF2's formation energies haven't been checked against measurements.", "r²SCAN+rVV10": {"program": "VASP, shifted towards our DFT code", "charge": 1, "energy_eV": 1.32}, "HSE06": {"program": "our DFT code", "charge": 1, "energy_eV": 1.48, "by_charge_with_fermi_level_at_valence_band_top_eV": {"+1": 0.6, "0": 1.67, "−1": 3.23}}, "rev-vdW-DF2": {"program": "VASP, shifted towards our DFT code", "charge": 1, "energy_eV": 1.48}, "agreement": {"on_the_sign": "they agree", "spread_eV": 0.16, "spread_as_percent_of_the_mean_size": 11}}, "explaining_quantities": {"about": "These are for the first supercell, and the charges that came out stable, except those whose energy is only an estimate. Each functional relaxes from the last one's structure, and stops once it's predicted to gain under 8 meV more (16 in r²SCAN, after its first step), so distances may be a few hundredths of an Å off its own minimum, or still the last one's. One k-point can split bonds that should be equal, by as much as 6% for a soft centre in a narrow gap, and so a splitting of that size doesn't show a real distortion. A guest's move off its site may be false too. Orbitals are Kohn–Sham ones at the supercell's one k-point, which misses the band edges, and count from that functional's own valence-band top with no correction for the cell's charge, so they aren't transition levels. The nearest atoms needn't all be bonded.", "host_band_edges_on_r²SCAN+rVV10's_structure_with_the_mean_potentials_aligned": {"r²SCAN+rVV10": {"valence_band_top_eV": 0.0, "conduction_band_bottom_eV": 1.42}, "HSE06": {"valence_band_top_eV": -0.26, "conduction_band_bottom_eV": 1.49}}, "host_static_permittivity_in_r²SCAN_principal_values": [11.5, 11.5, 11.5], "r²SCAN+rVV10": {"moments_and_shares": "within VASP's atomic spheres", "nearest_atoms_of_the_replaced_atom_Å": {"Sb": [2.67, 2.67, 2.67, 2.67]}, "by_charge": {"+1": {"no_atom_moved_in_this_functional": true, "nearest_atoms_Å": {"Sb": [2.87, 2.88, 2.88, 2.88]}, "guest_off_its_site_Å": 0.14, "largest_move_of_a_host_atom_Å": 0.31, "the_cell's_moment_μB": 0, "highest_filled_orbital": {"eV": -0.14, "percent_on_the_guest": 2}, "lowest_empty_orbital": {"eV": 1.03, "percent_on_the_guest": 26}}, "0": {"no_atom_moved_in_this_functional": true, "nearest_atoms_Å": {"Sb": [2.91, 2.91, 2.92, 2.92]}, "guest_off_its_site_Å": 0.11, "largest_move_of_a_host_atom_Å": 0.33, "the_cell's_moment_μB": 1, "moment_on_the_guest_μB": 0.08, "highest_filled_orbital": {"eV": 0.95, "percent_on_the_guest": 25}, "lowest_empty_orbital": {"eV": 1.26, "percent_on_the_guest": 25}}}}, "HSE06": {"moments_and_shares": "Hirshfeld's and Voronoi's, in our DFT code", "nearest_atoms_of_the_replaced_atom_Å": {"Sb": [2.67, 2.67, 2.67, 2.67]}, "by_charge": {"+1": {"nearest_atoms_Å": {"Sb": [2.85, 2.85, 2.86, 2.86]}, "guest_off_its_site_Å": 0.11, "largest_move_of_a_host_atom_Å": 0.27, "the_cell's_moment_μB": 0, "highest_filled_orbital": {"eV": -0.18, "percent_on_the_guest": 1}, "lowest_empty_orbital": {"eV": 1.43, "percent_on_the_guest": 13}}, "0": {"no_atom_moved_in_this_functional": true, "nearest_atoms_Å": {"Sb": [2.91, 2.91, 2.92, 2.92]}, "guest_off_its_site_Å": 0.11, "largest_move_of_a_host_atom_Å": 0.33, "the_cell's_moment_μB": 1, "moment_on_the_guest_μB": 0.1, "highest_filled_orbital": {"eV": 1.09, "percent_on_the_guest": 13}, "lowest_empty_orbital": {"eV": 1.6, "percent_on_the_guest": 12}}}}, "DD-RSH-CAM": {"moments_and_shares": "Hirshfeld's and Voronoi's, in our DFT code", "nearest_atoms_of_the_replaced_atom_Å": {"Sb": [2.67, 2.67, 2.67, 2.67]}, "by_charge": {"+1": {"no_atom_moved_in_this_functional": true, "nearest_atoms_Å": {"Sb": [2.87, 2.88, 2.88, 2.88]}, "guest_off_its_site_Å": 0.14, "largest_move_of_a_host_atom_Å": 0.31, "the_cell's_moment_μB": 0, "highest_filled_orbital": {"eV": -0.18, "percent_on_the_guest": 1}, "lowest_empty_orbital": {"eV": 1.52, "percent_on_the_guest": 12}}, "0": {"no_atom_moved_in_this_functional": true, "nearest_atoms_Å": {"Sb": [2.91, 2.91, 2.92, 2.92]}, "guest_off_its_site_Å": 0.11, "largest_move_of_a_host_atom_Å": 0.33, "the_cell's_moment_μB": 1, "moment_on_the_guest_μB": 0.1, "highest_filled_orbital": {"eV": 1.09, "percent_on_the_guest": 12}, "lowest_empty_orbital": {"eV": 1.69, "percent_on_the_guest": 12}}}}}, "structure": {"host": {"relaxed_in": "r²SCAN+rVV10", "relaxed_by": "our DFT code", "cell": {"a": 6.158}, "sites": [["Al", "4a", 0, 0, 0], ["Sb", "4c", 0.25, 0.25, 0.25]], "starting_structure": "a measured one from the Crystallography Open Database"}, "defect_in_r²SCAN+rVV10": {"supercell_vectors_Å": [[9.237, 0.0, -9.237], [0.0, 9.237, -9.237], [9.237, 9.237, 0.0]], "the_16_nearest_atoms_from_the_guest_by_charge_Å": {"+1": [["Sb", -1.62, -1.76, 1.59], ["Sb", -1.72, 1.54, -1.73], ["Sb", 1.58, -1.76, -1.64], ["Sb", 1.71, 1.56, 1.71], ["Al", -0.04, 2.99, 3.11], ["Al", 3.12, 2.99, -0.04], ["Al", -3.14, 2.98, -0.01], ["Al", 0.0, 2.98, -3.15], ["Al", -3.11, -0.13, 3.08], ["Al", 3.08, -0.13, -3.12], ["Al", 3.12, -0.2, 3.11], ["Al", -3.14, -0.2, -3.15], ["Al", 3.07, -3.23, 0.01], ["Al", 0.02, -3.24, 3.07], ["Al", -3.1, -3.23, -0.06], ["Al", -0.06, -3.24, -3.11]], "0": [["Sb", 1.64, -1.73, -1.66], ["Sb", -1.66, -1.73, 1.65], ["Sb", -1.72, 1.62, -1.72], ["Sb", 1.71, 1.63, 1.72], ["Al", 3.11, 3.02, -0.03], ["Al", -0.04, 3.02, 3.11], ["Al", 0.0, 3.01, -3.13], ["Al", -3.13, 3.02, 0.0], ["Al", 3.1, -0.14, 3.1], ["Al", 3.1, -0.1, -3.12], ["Al", -3.12, -0.1, 3.1], ["Al", -3.12, -0.14, -3.11], ["Al", 3.08, -3.2, -0.01], ["Al", -0.01, -3.2, 3.08], ["Al", -3.1, -3.19, -0.01], ["Al", -0.02, -3.19, -3.1]], "-1": [["Sb", -0.7, 2.72, -0.71], ["Sb", -0.75, -0.69, 2.72], ["Sb", 2.72, -0.68, -0.75], ["Al", -2.21, -2.17, 1.03], ["Al", 1.05, -2.16, -2.21], ["Al", -2.2, 1.09, -2.22], ["Sb", -0.55, -3.59, -0.56], ["Sb", -3.63, -0.52, -0.57], ["Sb", -0.55, -0.52, -3.64], ["Sb", 2.18, 2.25, 2.16], ["Al", 0.97, -2.12, 4.08], ["Al", 4.1, -2.12, 0.96], ["Al", 1.0, 4.1, -2.14], ["Al", -2.13, 4.11, 0.99], ["Al", -2.14, 1.01, 4.11], ["Al", 4.13, 1.01, -2.15]]}}}, "notes": {"on all the methods": ["Charges from +1 to −1 were calculated, in a supercell of 54 atoms whose images lie 13.1 Å apart. There, at one mean-value k-point, away from Γ, VASP relaxed 34 defect structures with PBEsol, and then, with r²SCAN+rVV10, the best at each charge that the defect held. A relaxation stops, often at its first step in the second functional, once it is predicted to gain under 4 meV more in the first or 8 meV in the second (16 after its first step), and that gain is counted. One that runs out of steps may have up to 50 meV left. The size correction (after Kumagai and Oba) uses a static permittivity of 11.5. Of the structures in PBEsol, 20 began from random distortions, at charges of +1, 0 and −1. Where PBEsol left other forms near the best there, the lowest few were relaxed in r²SCAN+rVV10 too. Last, three in PBEsol began from the best structure of a nearby charge. That stage found no clearly lower state that is counted. Since the first supercell's size can decide between close structures, one more of them, at a charge of −1, was relaxed in r²SCAN+rVV10 in a larger one too. ", "Spin–orbit coupling is left out, and could move a level in the 6p shell of Pb by half an eV or more, though hardly one in its 6s shell.", "Only the nearest neighbours are listed, so longer bonds may be left out.", "Every value leaves out spin–orbit coupling, which in r²SCAN+rVV10 narrows the host's gap by 0.21 eV (14%).", "The host was relaxed with its symmetry kept. On a coarser k-mesh that both codes took, VASP's gap with the supercell's PAW files differs from our DFT code's in HSE06 by +0.052 eV (+3.0%), and in DD-RSH-CAM by +0.204 eV (+11.4%). The conduction-band bottom is set by our DFT code's gap, so depths below it from VASP's cells would change by as much against VASP's own.", "DD-RSH-CAM's share of exact exchange comes from the electronic permittivity in r²SCAN, and wasn't made self-consistent. Fitted to the screening in the random-phase approximation on r²SCAN's bands, its inverse range is 1.14 Å⁻¹.", "The search can still miss a lower structure. In 91 settled defects of a random sample, twelve further random starting structures at each charge that they held lowered the least energy at some Fermi level by over 0.1 eV in 11, in r²SCAN's first supercell. The median of those falls was 0.4 eV (17% of the gap), and the largest 1.9 eV. Counting unstable charges too, 27 of 424 states fell by over 0.1 eV. This record's values include no such further random structures.", "To scale any error here, 0.1 eV is 5.7% of this crystal's gap in HSE06. The tests and other runs of ours that the methods' notes cite mostly used earlier builds of the programs."], "on r²SCAN+rVV10": ["Aligned by the mean electrostatic potential, HSE06's valence-band top lies 0.26 eV below r²SCAN+rVV10's, and its conduction-band bottom 0.07 eV above r²SCAN+rVV10's, whose gap is 1.42 eV with the supercell's settings. Unless it is said below, a deep level stays put while those edges move, so its depth changes by that edge's shift.", "With r²SCAN+rVV10, VASP also relaxed the states that are stable or nearly so in a larger supercell, of 128 atoms whose images lie 17.4 Å apart, and corrected them likewise. That changed their energies by 0.00 eV at +1, −0.06 eV at 0 and +0.10 eV at −1. In that cell they and the perfect crystal were last relaxed with four k-points in place of one, which by itself changed their energies by up to 0.04 eV. The results include those changes, while the structures and the relaxation that follows a capture are the first cell's. Any other charge takes the change of the nearest one that was repeated. A still larger cell might move (0/−1) by up to as much again, either way.", "At a charge of +1, it has 4 Sb at 2.88 Å, where Al had 4 Sb at 2.67 Å. At a charge of 0, with one unpaired electron and 86% of the atoms' spin on four Sb and one Pb, it has 4 Sb at 2.91 Å, where Al had 4 Sb at 2.67 Å.", "At a charge of 0 the defect can capture a hole from the valence-band top, which frees 1.07 eV. The atoms then move, by 1.8 amu^½ Å in mass-weighted distance, and give 0.10 eV to phonons, so the emission peaks at 0.96 eV. By the forces that set off that motion, the phonons' mean energy is 30 meV, and so the Huang–Rhys factor is 3.5. That makes the band 0.13 eV wide at half its height in the cold, and 0.18 eV at 300 K. The two states' parabolas cross 2.2 eV up, which is the classical barrier to capture without light. Any error in HSE06's gap passes into these energies. Stiff modes rule the phonons' mean energy, so the Huang–Rhys factor is a lower bound. In our tests of an earlier version of this method in GaN, emission peaks were 0.15 to 0.9 eV too low, or 4 to 26% of its gap.", "These further numbers aren't settled. At a charge of 0 the search for a trapped electron found one that is bound by 0.77 eV, but only 25% of it lies on its leading atom. The distortion that traps the electron costs 0.11 eV, so that its light would peak at 0.87 eV.", "The chemical potentials rest on energies at 0 K in r²SCAN+rVV10, by our DFT code, of the elements, the host and any competing phases, each relaxed within its symmetry and searched for lower magnetic states in small cells. Those phases were picked from lists of known and predicted crystals by earlier calculations and learned potentials' estimates, so one may have been missed. Unmeasured cells that seem to be only the host with a little of the guest weren't counted.", "The potentials depend on a compound of which our lists have no measured structure. If it isn't really so stable, the defect would usually cost less."], "on HSE06": ["Our DFT code then relaxed the perfect cell and three of the defect's structures in HSE06, on the same lattice but without dispersion forces. The perfect cell's atoms hardly moved. The valence-band top is the perfect cell's highest level, moved by HSE06's step from its k-point to the true top, and the gap of 1.8 eV is HSE06's by our DFT code.", "At each structure's end our DFT code searched for a lower electronic state, with the net spin free. The atoms were held in that search, so it can miss a state that is lower only once they have moved. For the states that count it found none more than 0.03 eV lower.", "With r²SCAN+rVV10, VASP also relaxed the states that are stable or nearly so in a larger supercell, of 128 atoms whose images lie 17.4 Å apart, and corrected them likewise. That changed their energies by 0.00 eV at +1, −0.06 eV at 0 and +0.10 eV at −1. In that cell they and the perfect crystal were last relaxed with four k-points in place of one, which by itself changed their energies by up to 0.04 eV. HSE06 wasn't run in that cell, and its energies at those charges are given the same changes. A still larger cell might move a level by up to as much again, either way. Any other charge takes the change of the nearest one that was repeated.", "As the Fermi level rises through the gap, the defect's charge goes from +1 to 0, then −1. (+1/0) lies 1.07 eV above the valence-band top and 0.69 eV below the conduction-band bottom. (0/−1) lies 1.57 eV above the valence-band top and 0.19 eV below the conduction-band bottom.", "Counting from the valence-band top, the study from r²SCAN+rVV10's energies, in the same gap, has (+1/0) at 1.07 eV; (0/−1) at 1.62 eV.", "At a charge of +1, it has 4 Sb at 2.86 Å, where Al had 4 Sb at 2.67 Å. At a charge of 0, with one unpaired electron and 64% of the atoms' spin on four Sb and one Pb, it has 4 Sb at 2.91 Å, where Al had 4 Sb at 2.67 Å.", "The defect's own relaxation in HSE06 gained 0.01 eV at +1, 0.00 eV at 0 and 0.00 eV at −1.", "At a charge of 0 the defect can capture a hole from the valence-band top, which frees 1.07 eV. The atoms then move, by 1.8 amu^½ Å in mass-weighted distance, and give 0.11 eV to phonons, so the emission peaks at 0.95 eV. By the forces that set off that motion, the phonons' mean energy is 29 meV, and so the Huang–Rhys factor is 3.8. That makes the band 0.14 eV wide at half its height in the cold, and 0.19 eV at 300 K. The two states' parabolas cross 2.0 eV up, which is the classical barrier to capture without light. Any error in HSE06's gap passes into these energies. Stiff modes rule the phonons' mean energy, so the Huang–Rhys factor is a lower bound. This hybrid's light, as it's calculated here, wasn't checked against measurement."], "on DD-RSH-CAM": ["Our DFT code then relaxed the perfect cell and three of the defect's structures in DD-RSH-CAM, on the same lattice but without dispersion forces. The perfect cell's atoms hardly moved. The valence-band top is the perfect cell's highest level, moved by DD-RSH-CAM's step from its k-point to the true top, and the gap of 1.8 eV is DD-RSH-CAM's by our DFT code. DD-RSH-CAM's share of exact exchange falls from 100% at short range to 10% at long range, which is the inverse of the crystal's electronic permittivity, and is half way between at 0.4 Å.", "At each structure's end our DFT code searched for a lower electronic state, with the net spin free. The atoms were held in that search, so it can miss a state that is lower only once they have moved. For the states that count it found none more than 0.03 eV lower.", "With r²SCAN+rVV10, VASP also relaxed the states that are stable or nearly so in a larger supercell, of 128 atoms whose images lie 17.4 Å apart, and corrected them likewise. That changed their energies by 0.00 eV at +1, −0.06 eV at 0 and +0.10 eV at −1. In that cell they and the perfect crystal were last relaxed with four k-points in place of one, which by itself changed their energies by up to 0.04 eV. DD-RSH-CAM wasn't run in that cell, and its energies at those charges are given the same changes. A still larger cell might move a level by up to as much again, either way. Any other charge takes the change of the nearest one that was repeated.", "Counting from the valence-band top, the study from r²SCAN+rVV10's energies, in HSE06's gap of 1.8 eV, has (+1/0) at 1.07 eV; (0/−1) at 1.62 eV. That puts (+1/0) 0.69 eV and (0/−1) 0.13 eV below HSE06's conduction-band bottom.", "At a charge of +1, it has 4 Sb at 2.88 Å, where Al had 4 Sb at 2.67 Å. At a charge of 0, with one unpaired electron and 63% of the atoms' spin on four Sb and one Pb, it has 4 Sb at 2.91 Å, where Al had 4 Sb at 2.67 Å.", "The defect's own relaxation in DD-RSH-CAM gained 0.00 eV at +1, 0.00 eV at 0 and 0.00 eV at −1.", "By the forces that set off that motion, the phonons' mean energy is 30 meV, and so the Huang–Rhys factor is 3.6. That makes the band 0.13 eV wide at half its height in the cold, and 0.19 eV at 300 K. The two states' parabolas cross 2.3 eV up, which is the classical barrier to capture without light. Any error in DD-RSH-CAM's gap passes into these energies. Stiff modes rule the phonons' mean energy, so the Huang–Rhys factor is a lower bound. This hybrid's light, as it's calculated here, wasn't checked against measurement."]}, "run_times": ["HSE06 single point, with a search for lower states, in our DFT code, 2 runs (54 atoms): 62 to 125 s each on 8 vCPUs (AMD EPYC).", "HSE06 relaxation, with a search for lower states, in our DFT code, 4 runs (54 atoms): 87 to 478 s each on 8 vCPUs (AMD EPYC, Intel Xeon).", "HSE06 band edges of the host in our DFT code (2 atoms): 5 s on 16 vCPUs (AMD EPYC).", "DD-RSH-CAM single point, with a search for lower states, in our DFT code, 2 runs (54 atoms): 109 to 146 s each on 8 vCPUs (AMD EPYC, Intel Xeon).", "DD-RSH-CAM relaxation, with a search for lower states, in our DFT code, 4 runs (54 atoms): 109 to 1,194 s each on 8 vCPUs (AMD EPYC, Intel Xeon).", "DD-RSH-CAM band edges of the host in our DFT code (2 atoms): 6 s on 16 vCPUs (AMD EPYC).", "HSE06 single point of a reference in our DFT code, 2 runs (1 atoms): 11 to 15 s each on 8 vCPUs (AMD EPYC).", "r²SCAN+rVV10 single point, with a search for lower states, in our DFT code, 4 runs (54 atoms): 50 to 169 s each on 8 vCPUs (Intel Xeon).", "r²SCAN+rVV10 single point of a reference in our DFT code, 2 runs (1 atoms): 2 to 3 s each on 8 vCPUs (AMD EPYC).", "G₀W₀ of the host in our DFT code (2 atoms): 10 s on 16 vCPUs (Intel Xeon).", "G₀W₀ of a doped supercell in our DFT code, 2 runs (54 atoms): 69 to 186 s each on 16 vCPUs (AMD EPYC, Intel Xeon)."]}